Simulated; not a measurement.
{"formula": "PbAcO2Cl", "space_group": "I4mm", "property": "Bader charges", "method": {"name": "r²SCAN+rVV10, with Bader's analysis of the density", "program": "our DFT code", "known_error": "In our tests on over 100 crystals, our DFT code's and VASP's mean charges of an element differed by 0.01 e in the median, and by about 0.3 e at most, in perchlorates, where our DFT code's match a calculation with all the electrons."}, "notes": ["A Bader charge is not an oxidation state: in a salt it's usually smaller, and in an alloy it also counts how the atoms share the space.", "Our own script averages the atoms' charges, and gives any maximum of the density on a bond between two like atoms of a non-metal or metalloid to those atoms.", "The values leave out spin–orbit coupling.", "The remaining notes are on the crystal's structure and ground state.", "The gap in r²SCAN+rVV10 is typically 20 to 30% too narrow, by our tests.", "With spin–orbit coupling a gap in r²SCAN+rVV10 is usually too narrow, so it needn't be nearer the real one than the gap without."], "structure": {"cell": {"a": 4.123, "c": 12.619}, "sites": [["Pb", "2a", 0, 0, 0], ["Ac", "2a", 0, 0, 0.3084], ["O", "4b", 0, 0.5, 0.4085], ["Cl", "2a", 0, 0, 0.6846]], "relaxed_in": "r²SCAN+rVV10", "starting_structure": "a calculated one from the Alexandria database"}, "values": {"mean_charges_e": {"Pb": 1.29, "Ac": 2.23, "O": -1.35, "Cl": -0.83}, "mean_basin_volumes_Å3": {"Pb": 25.1, "Ac": 22.7, "O": 14.3, "Cl": 30.9}}, "ground_state": {"method": "r²SCAN+rVV10", "program": "our DFT code", "energy_above_hull_meV_per_atom": 53, "magnetic_order": "none"}, "run_times": {"this_property": ["Our DFT code, r²SCAN+rVV10 single point with Bader charges (5 atoms, 400 k-points): 28 s on 4 vCPUs (Intel Xeon)."]}}